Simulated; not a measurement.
{"formula": "AgGaSe2", "space_group": "Pmn2_1", "property": "surface energy and work function", "of": {"face": "(1 1 0)", "termination": "Ag, with Se at 0.12 Å beneath it as cut"}, "method": {"name": "r²SCAN+rVV10 on a slab", "program": "dft", "known_error": "In our r²SCAN tests, work functions were 0.2 eV too low on average and up to 0.7 (37 faces of 16 crystals), and five elements' mean surface energies within 21% of measurement; compounds' are untested."}, "notes": ["The surface stress is rough: in our test on one face of a metal, it went from 0.8 to 1.9 N/m with the mesh and the thickness.", "The cut breaks 7.4 Ag–Se (2.60 to 2.64 Å) and 3.7 Ga–Se (2.52 Å) bonds per nm², for the two new faces together.", "The slab is bare and stoichiometric. A learned potential (PET-OMat) chose its cut and starting positions, from which r²SCAN+rVV10 relaxed it, with its middle held. A reconstruction may have been missed, and no other thickness was tried.", "The remaining notes are on the crystal's structure and ground state.", "r²SCAN+rVV10 puts Cu's and Ag's filled d levels too high, so such a compound's gap is typically 0.6 to 1.1 eV too narrow, and can close."], "caution": "Some of these results are doubtful; see the notes after them.", "structure": {"cell": {"a": 4.056, "b": 8.348, "c": 5.857}, "sites": [["Ag", "2a", 0, 0.1417, 0], ["Ga", "2a", 0, 0.6294, 0.0336], ["Se", "2a", 0, 0.3902, 0.28], ["Se", "2a", 0, 0.8703, 0.2235]], "relaxed_in": "r²SCAN+rVV10", "starting_structure": "a calculated one from the Alexandria database", "slab": {"atoms": 24, "thickness_A": 10.9, "surface_cell": {"a": 5.86, "b": 9.28, "gamma": 90.0}}}, "values": {"surface_energy_J_per_m2": 0.42, "work_function_eV": null, "tensile_surface_stress_averaged_over_directions_N_per_m": 0.0, "outer_atoms_move_out_from_slab_middle_A": {"Ag": -1.26}}, "ground_state": {"method": "r²SCAN+rVV10", "program": "dft", "energy_above_hull_meV_per_atom": 90, "magnetic_order": "none"}, "notes_on_the_results": {"notes": ["The crystal has next to no gap, but the slab has one of 1.21 eV, and its Fermi level is taken at the middle of that. So its levels are unreliable, and aren't given as values.", "Relaxing moves Ag atoms by up to 1.3 Å, so the values are of a face that has rearranged, and may no longer end as it was cut.", "Another cut of this face gives 0.39 J/m².", "The remaining notes are on the crystal's structure and ground state.", "The crystal lies 90 meV per atom above another structure of this formula, a measured one (COD 1509351) in space group I-42d."]}, "run_times": {"this_property": ["The learned potential PET-OMat, first guess at the structure, which DFT may not use (8 atoms): 10 s on 4 vCPUs (AMD EPYC).", "The learned potential PET-OMat, screening and relaxations of candidate slabs, 3 runs (at most 112 atoms): from 22 s (1 face) to 3.0 min (13 faces) on 16 vCPUs, summing to 4.4 min.", "r²SCAN+rVV10 relaxation in a fixed cell, 4 runs (cell with vacuum): from 23 s (16 atoms, 63 k-points, 5 steps) to 74 s (24 atoms, 35 k-points, 6 steps) on 16 vCPUs, summing to 3.5 min.", "r²SCAN+rVV10 single point, 7 runs: from 15 s (8 atoms, 1,120 k-points) to 60 s (24 atoms, 70 k-points, cell with vacuum) on 16 vCPUs, summing to 3.9 min.", "r²SCAN+rVV10 single point with band energies, 3 runs (24 atoms, cell with vacuum): from 70 s (70 k-points, bands at 22 k-points) to 80 s (60 k-points, bands at 18 k-points) on 16 vCPUs, summing to 3.7 min.", "Together these used 4.1 vCPU-hours.", "These runs were for 4 cuts of its faces together."]}}